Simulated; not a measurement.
{"formula": "Ca2HgO2Cl2", "space_group": "C2/m", "property": "effective masses", "method": {"name": "r²SCAN without spin–orbit coupling or phonons, as the bare bands' conductivity masses, averaged over each edge's carriers at 300 K", "program": "The DFT code and BoltzTraP2 26.3.1", "known_error": "We have no test on bands as narrow as its holes', whose masses depend strongly on the functional, and whose real carriers often hop as small polarons, while in our tests the electrons' masses of 12 semiconductors were 8% off HSE06's."}, "notes": ["A carrier's mass is the harmonic mean over directions.", "The distance to the next band is the least at one k-point, among the states within 0.1 eV of the edge.", "Spin–orbit coupling on its heavy atoms can change the masses markedly.", "Coordinates of k are in the reciprocal axes of the conventional cell.", "The remaining notes are on the crystal's structure and ground state.", "The gap in r²SCAN is typically 20 to 30% too narrow, by our tests."], "values": {"electron_mass_mₑ": 0.67, "electron_masses_by_direction_mₑ": {"at 6° from the normal to the bc plane": 0.47, "at 6° from c": 0.81, "along b": 0.9}, "electron_density_of_states_mass_mₑ": 0.68, "effective_density_of_conduction_states_at_300_K_per_cm3": 1.4e+19, "conduction_bottom_at": "Γ", "distance_to_the_next_conduction_band_eV": 2.64, "hole_mass_mₑ": 3.1, "hole_masses_by_direction_mₑ": {"at 3° from a": 1.8, "along b": 4.6, "at 3° from the normal to the ab plane": 5.3}, "hole_density_of_states_mass_mₑ": 6.0, "effective_density_of_valence_states_at_300_K_per_cm3": 3.7e+20, "valence_top_at": "zone-boundary point k = (1, 0, 0)", "distance_to_the_next_valence_band_eV": 0.0}, "structure": {"cell": {"a": 12.668, "b": 3.777, "c": 6.739, "beta": 115.73}, "sites": [["Ca", "4i", 0.2344, 0, 0.771], ["Hg", "2a", 0, 0, 0], ["O", "4i", 0.1657, 0, 0.0345], ["Cl", "4i", 0.3842, 0, 0.5602]], "relaxed_in": "r²SCAN", "starting_structure": "a calculated one, made by putting other elements into a structure from the Materials Project or the Crystallography Open Database and relaxing it with the learned potential PET-OMat"}, "ground_state": {"method": "r²SCAN", "program": "dft", "energy_above_hull_meV_per_atom": 0, "magnetic_order": "none"}, "run_times": {"this_property": ["r²SCAN single point with band energies (7 atoms, 60 k-points, bands at 112 k-points): 14 s on 4 vCPUs (Intel Xeon).", "r²SCAN single point with band energies, 4 runs (7 atoms, 60 k-points): from 5 s (bands at 293 k-points) to 12 s (bands at 320 k-points) on 16 vCPUs, summing to 28 s.", "BoltzTraP2, band interpolation and Boltzmann transport (7 atoms, 5 bands, 623 irreducible k-points): 9 s on 4 vCPUs (AMD EPYC).", "Together these used 9.0 vCPU-minutes."]}}